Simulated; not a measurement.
{"formula": "Y2Ru2Al", "space_group": "Cmce", "property": "electric field gradients and quadrupole couplings", "method": {"name": "r²SCAN", "program": "dft", "known_error": "In our tests on 74 crystals, 83 quadrupole couplings of various elements lay typically 10% from the measured ones, and within 25% four times in five, though small ones can be far off."}, "notes": ["The gradients are for atoms at rest. Vzz is the tensor's principal value of largest size. A coupling is the size of eQVzz/h, for the isotope's tabulated quadrupole moment Q (Stone, IAEA, INDC(NDS)-0833, 2021)."], "caution": "Some of these results are doubtful; see the notes after them.", "structure": {"cell": {"a": 5.968, "b": 9.579, "c": 6.998}, "sites": [["Y", "8f", 0, 0.1608, 0.4081], ["Ru", "8e", 0.25, 0.4024, 0.25], ["Al", "4a", 0, 0, 0]], "relaxed_in": "r²SCAN", "starting_structure": "a guess, made by putting other elements into another crystal's structure, and relaxing or resizing it with learned potentials"}, "values": {"sites": {"Y": {"Vzz_1e21_V_per_m2": -4.36, "asymmetry": 0.36}, "Ru": {"Vzz_1e21_V_per_m2": -16.8, "asymmetry": 0.17, "isotope": "101Ru", "quadrupole_coupling_size_MHz": 187, "highest_NQR_line_MHz": 55.7}, "Al": {"Vzz_1e21_V_per_m2": 4.45, "asymmetry": 0.93, "Vzz_axis": "at 88° to its shortest bond (to Ru)", "isotope": "27Al", "quadrupole_coupling_size_MHz": 15.8, "highest_NQR_line_MHz": 4.22}}}, "ground_state": {"method": "r²SCAN", "program": "dft", "energy_above_hull_meV_per_atom": 18, "magnetic_order": "none"}, "notes_on_the_results": {"notes": ["By Löwdin's projections, Al's p orbital along the axis of Vzz holds 0.67 electrons, and the two across it 0.78 each on average. These counts move charge from anions to cations, so they compare only between sites with like neighbours, and to about 0.03 electron. In our tests an imbalance of under 0.2 electron followed the gradient poorly.", "At Y and Ru, a coarser mesh of k-points may change the gradient by up to a quarter, or by 0.04 × 10²¹ V/m² where it is small.", "Where the asymmetry is near 1, Vzz's sign and axis say little.", "The remaining notes are on the crystal's structure and ground state.", "The crystal lies 18 meV per atom above another structure of this formula, one from OQMD in space group Immm."]}, "run_times": {"this_property": ["r²SCAN single point with electric field gradients, 2 runs (10 atoms): 22 s (1,920 k-points) and 24 s (1,089 k-points) on 16 vCPUs (Intel Xeon).", "r²SCAN single point (10 atoms, 480 k-points): 70 s on 4 vCPUs (Intel Xeon).", "Together these used 17 vCPU-minutes."]}}